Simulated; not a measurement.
{"formula": "HfTiMoCu", "space_group": "F-43m", "property": "relaxed structure and formation energy", "method": {"name": "r²SCAN", "program": "dft", "known_error": "On alloys and other crystals with few anions or none in our tests, it missed measured formation enthalpies by 0.05 eV per atom and volumes by 1.5% on average. Its competing phases and elements may have used any of our builds. Put on one zero, their energies agreed within 0.13 meV per atom in nine of ten, but about one magnetic run in fifty ended in another state."}, "notes": ["A learned potential took the relaxation's first steps, and DFT finished it. No distortion of lower symmetry was looked for, except any that an order of spins or orbitals brings, so the crystal may be unstable against one.", "The values with spin–orbit coupling rest on a further run, with no atom moved. All the others leave it out.", "The hull is built from a list of measured and predicted phases of these elements, in the same method. Most of those were relaxed by a learned potential and then loosely by DFT, which in a few left the potential's cell as it was.", "In our tests the cohesive energies of 22 transition metals missed by 0.4 eV per atom on average, and a compound carries its elements' errors in proportion.", "The states at the Fermi level are averaged over about 0.1 eV.", "Our list of phases has no other structure of this formula, so none was compared."], "values": {"formation_energy_eV_per_atom": -0.08, "energy_above_hull_meV_per_atom": 71, "cohesive_energy_eV_per_atom": 5.22, "band_gap_eV": 0.0, "states_at_fermi_level_per_eV_per_atom": 0.73, "unenhanced_sommerfeld_coefficient_mJ_per_K2_per_mol_of_atoms": 1.72, "density_g_per_cm3": 9.91, "volume_Å3_per_atom": 16.17, "magnetic_order": "none", "formation_energy_with_spin_orbit_eV_per_atom": -0.082, "band_gap_with_spin_orbit_eV": 0.0, "states_at_fermi_level_with_spin_orbit_per_eV_per_atom": 0.74, "dimensions_of_bonding": 3, "is_polar": false, "nearest_neighbours_Å": {"Hf–Cu": 2.76, "Hf–Mo": 2.76, "Ti–Mo": 2.76}, "neighbours": {"Hf": "4 Mo at 2.76 Å, 4 Cu at 2.76 Å and 6 Ti at 3.19 Å", "Ti": "4 Mo at 2.76 Å, 4 Cu at 2.76 Å and 6 Hf at 3.19 Å", "Mo": "4 Ti at 2.76 Å, 4 Hf at 2.76 Å and 6 Cu at 3.19 Å", "Cu": "4 Hf at 2.76 Å, 4 Ti at 2.76 Å and 6 Mo at 3.19 Å"}, "lowest_mixture_of_other_formulas": [{"formula": "Ti2Cu", "space_group": "I4/mmm", "share_of_atoms": 0.375, "formation_energy_eV_per_atom": -0.117, "structure_is_from": "the Materials Project"}, {"formula": "HfMo2", "space_group": "Fd-3m", "share_of_atoms": 0.375, "formation_energy_eV_per_atom": -0.166, "structure_is_from": "the Materials Project"}, {"formula": "Hf7Cu10", "space_group": "Cmce", "share_of_atoms": 0.164, "formation_energy_eV_per_atom": -0.19, "structure_is_from": "the Materials Project"}, {"formula": "Hf2Cu", "space_group": "I4/mmm", "share_of_atoms": 0.086, "formation_energy_eV_per_atom": -0.153, "structure_is_from": "the Materials Project"}], "energy_above_that_mixture_meV_per_atom": 71}, "structure": {"cell": {"a": 6.372}, "sites": [["Hf", "4a", 0, 0, 0], ["Ti", "4b", 0.5, 0.5, 0.5], ["Mo", "4c", 0.25, 0.25, 0.25], ["Cu", "4d", 0.75, 0.75, 0.75]], "relaxed_in": "r²SCAN", "before_relaxation": {"source": "a calculated one from the Alexandria database", "space_group": "F-43m", "cell": {"a": 6.409}, "sites": [["Hf", "4a", 0, 0, 0], ["Ti", "4b", 0.5, 0.5, 0.5], ["Mo", "4c", 0.25, 0.25, 0.25], ["Cu", "4d", 0.75, 0.75, 0.75]]}}, "notes_on_the_results": {"notes": ["The formation energy is relative to hcp Hf, ω-Ti (lower in r²SCAN than its usual form), bcc Mo and fcc Cu.", "No lower state came from starting with parallel or opposed spins."]}, "run_times": {"relaxation_and_ground_state": ["The learned potential PET-MAD, first guess at the structure, which DFT may not use (4 atoms): 10 s on 4 vCPUs (AMD EPYC).", "r²SCAN single point, 12 runs: from 6 s (4 atoms, 5×5×5 k-mesh, spin-polarised) to 33 s (8 atoms, 256 k-points, spin-polarised, light settings) on 4 vCPUs (Intel Xeon), summing to 3.1 min.", "r²SCAN relaxation, 2 runs (4 atoms, 4 steps): 10 s (9×9×9 k-mesh) and 25 s (15×15×15 k-mesh) on 4 vCPUs (Intel Xeon).", "r²SCAN single point with band energies (4 atoms, 9×9×9 k-mesh, bands at 132 k-points): 21 s on 4 vCPUs (Intel Xeon).", "r²SCAN single point with density of states (4 atoms, 13×13×13 k-mesh): 17 s on 4 vCPUs (Intel Xeon).", "r²SCAN+SOC single point with density of states (4 atoms, 13×13×13 k-mesh): 17 s on 16 vCPUs (Intel Xeon).", "Together these used 22 vCPU-minutes."]}}